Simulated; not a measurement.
{"formula": "CeVO4", "space_group": "I4_1/amd", "property": "relaxed structure and ground state", "method": {"name": "rVV10", "program": "VASP 6.6.1", "in_general": "The crystal is relaxed with density functional theory in VASP, a plane-wave PAW code, using rVV10, a nonlocal van der Waals functional, with spin. DFT starts from a learned potential's guess (PET-MAD or PET-OMat) where that lies near the starting structure, and from the starting structure too where the guess goes far. A few collinear magnetic orders are tried wherever a moment survives, and the relaxation keeps the starting symmetry unless such an order lowers it. All this is at 0 K, for perfectly ordered crystals, without zero-point energy, spin–orbit coupling or a Hubbard U. VASP gives the energies, forces and stresses, and our own optimiser moves the atoms and the cell, with the stress corrected for the finite cutoff.", "caveats": ["This functional's exchange is a GGA's, which makes a magnetic insulator's gap far too narrow, or closes it. In our test rev-vdW-DF2 gave NiCl₂ 1.0 eV, where HSE06 gave 4.2.", "A partly filled f shell can have several states, which VASP didn't search, so this one may not be the lowest. We haven't tested this functional against measurements on such crystals.", "The ground state's runs didn't search the filling of the open d or f shell, so a state of lower energy, perhaps with a gap, may have been missed."]}, "notes": ["Ce's 4f electrons are in the valence. Functionals often place such levels poorly, and we haven't tested rVV10 on them.", "This functional's exchange is a GGA's, which makes a magnetic insulator's gap far too narrow, or closes it. In our test rev-vdW-DF2 gave NiCl₂ 1.0 eV, where HSE06 gave 4.2.", "A partly filled f shell can have several states, which VASP didn't search, so this one may not be the lowest. We haven't tested this functional against measurements on such crystals."], "structure": {"origin_choice": 2, "cell": {"a": 7.382, "c": 6.527}, "sites": [["Ce", "4a", 0, 0.75, 0.125], ["V", "4b", 0, 0.25, 0.375], ["O", "16h", 0, 0.0683, 0.2045]], "relaxed_in": "rVV10", "starting_structure": "a measured one from the Crystallography Open Database", "before_relaxation": {"space_group": "I4_1/amd", "origin_choice": 2, "cell": {"a": 7.383, "c": 6.485}, "sites": [["Ce", "4a", 0, 0.75, 0.125], ["V", "4b", 0, 0.25, 0.375], ["O", "16h", 0, 0.0717, 0.2066]]}}, "values": {"volume_Å3_per_atom": 14.82, "density_g_per_cm3": 4.76, "formation_energy_eV_per_atom": -3.175, "band_gap_eV": 0.0, "magnetic_order": "ferromagnetic", "net_spin_moment_μB_per_formula_unit": 1.0, "largest_atomic_spin_moment_μB": 0.74}, "measured": ["Measured at an unlisted temperature: a = 7.383 Å and c = 6.485 Å (Zeitschrift für Naturforschung B 45, 598, 1990; COD 7223689). The relaxed volume is 0.6% larger. In the measured cell, the relaxed fractional coordinates put every atom within 0.03 Å of its measured place."], "notes_on_the_results": {"notes": ["Relaxed CeVO₄: space group I4_1/amd, 12 atoms in the primitive cell, 14.82 Å³ per atom, 4.76 g/cm³", "Neighbours: Ce has 8 O (4 at 2.41 and 4 at 2.53 Å) [distorted CeO₈ triangular dodecahedron]. V has 4 O at 1.74 Å [VO₄ tetrahedron, angles 101 to 114°]. O has 1 V at 1.74 Å and 2 Ce at 2.41 and 2.53 Å. The shortest Ce–V distance is 3.26 Å.", "Formation energy: −3.175 eV per atom, from fcc Ce (space group Fm-3m), bcc V (space group Im-3m) and O₂ molecules.", "Magnetism: ferromagnetic, with a net moment of 1.00 μB per formula unit (μ₀M = 0.131 T). The moments within atomic spheres, whose radii are about 0.4 of each atom's shortest bond and so grow with it, are Ce 0.74, V 0.15 μB.", "This is the lowest state found from 19 collinear starts. On the structure relaxed from parallel spins, rougher runs with fewer k-points give the states these energies in meV per Ce, by the share of Ce–Ce pairs that are opposed: parallel, 0; half at 4.04 Å and all at 6.16 Å (0.1 μB on V), +3.9; all at 4.04 Å and none at 6.16 Å (no moment on V), +10.5; 1/4 at 4.04 Å and half at 6.16 Å (no moment on V), +11.1. With each relaxed and with the full k-points, the best other state lies 14.0 meV per Ce higher. The list leaves out further states, from +12.3 up.", "The V ions lie on a symmetry axis with their d level partly filled. Uniform strains that split it led to no clearly lower state, but no run started from a Jahn–Teller distortion that alternates from ion to ion. So rVV10 could have missed a gap that needs such a distortion, or an order of the orbitals or charges.", "Band gap (rVV10): none, so it is a metal. The density of states at the Fermi level, averaged over about 0.1 eV, is 0.71 per eV per atom. Its spin polarisation is 98%, in favour of the majority spin. It is on the verge of being a half-metal, and isn't counted as one: the minority spin has a gap of 3.07 eV, with the Fermi level within 0.05 eV of its upper edge."]}, "run_times": {"this_calculation": ["VASP, rVV10 single point, 18 runs (12 atoms): from 1.8 min (45 k-points, spin-polarised, light settings) to 51 min (72 k-points, spin-polarised, light settings) on 16 vCPUs, summing to 2.5 h.", "VASP, rVV10 single point, 9 runs (24 atoms, spin-polarised): from 4.1 min (36 k-points, light settings) to 1.9 h (128 k-points) on 32 vCPUs, summing to 8.5 h.", "The learned potential PET-OMat, finite-difference Hessian to precondition DFT's relaxation, 5 runs: from 9 s to 12 s (both of those: 12 atoms) on 4 vCPUs, summing to 50 s.", "VASP, rVV10 relaxation, 4 runs (12 atoms, spin-polarised): from 21 min (5×5×5 k-mesh, 6 steps) to 57 min (108 k-points, 5 steps) on 16 vCPUs, summing to 2.1 h.", "VASP, rVV10 relaxation (24 atoms, 54 k-points, spin-polarised, 5 steps): 3.2 h on 32 vCPUs (AMD EPYC).", "VASP, rVV10 single point with band energies (12 atoms, 256 k-points, bands at 80 k-points, spin-polarised): 9.8 min on 16 vCPUs (AMD EPYC).", "Together these used 449 vCPU-hours."]}}